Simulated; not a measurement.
{"material": "Pd(111) on GeO₂(110) (rutile structure)", "family": "metal films on oxides and halides", "design": {"metal": "Pd(111)", "substrate": "r-GeO2(110)"}, "interface": "Pd(111) on GeO₂(110) (rutile structure)", "metal_structure": "fcc", "model": "A clean film on a clean face, at 0 K. It is strained to a common cell with at least six of its atoms to a layer, and never to a smaller one or a multiple of that, even where the two lattices match, so it usually meets the face at many different sites. The work of adhesion is the work to part them, or twice the metal's surface energy if that is less. The contact angle follows from it by the Young–Dupré equation.", "method": "r²SCAN+rVV10 with PAW at 450 eV, in the DFT code. The learned potential PET-MAD searched for the face's reconstruction and the film's placing, and DFT relaxed the lowest that it found, with the ceramic's lower half held and the film's outer layers rigid. There is no dipole correction. The ceramic's surface energy is the mean for slabs of six and of seven layers, which give 1.44 and 1.45 J/m², by r²SCAN+rVV10, with its own PAW datasets and a smooth cutoff centred on 540 eV. Those two had every atom free, 0.05 eV of smearing and a dipole correction. Each material's crystal, the ceramic's surface energy, the metal's and an insulator's band edges were calculated once beforehand, and aren't among this design's timed runs. The crystals and edges are from the DFT code, and a surface energy whose method isn't given above is from the DFT code.", "check_against_measurements": {"summary": "The work of adhesion was compared with published wetting, mostly read at second hand (Harding 1970, Ogino 1973, Li 1992, Gladkikh 2015, and others). Nearly all is of liquid drops, whose works were divided by 0.78, the median ratio of the liquids' measured tensions to the calculated surface energies. On 46 pairs, changes were 0.73 J/m² off, against 0.84 for predicting none, but changes of substrate alone were no better than predicting none, and Fe, Co and Ni on silica came out about 1 J/m² too low. So the least change is supported only for a change of metal. A single contact angle, fitted to all pairs, does better, at 0.60. Pairs that reacted in the laboratory were left out, though some are allowed here, such as Ti on MgO. The angle was not scored, and the height and the barrier are unchecked. Three pairs that were found later, on Y₂O₃ and BaTiO₃, were missed by 0.4 to 0.6 J/m², and leave those figures nearly as they are. Only 16 of the listed crystals were compared, so the rest are unchecked, as are films of Sb, Bi and compounds.", "properties": {"work of adhesion": {"bar": "missed, with an error in a change of 0.73 J/m² where at most 0.45 was allowed, and 73% of signs right where 80% were needed", "least_change_taken_as_resolved": "0.8 J/m²"}}, "failed": {"a work of adhesion's change between two substrates": "an error in a change of 0.68 J/m², against a bar of 0.45 and 0.60 for predicting no change"}}, "known_limit": "The work to part is the strained film's, while the metal's surface energy is the unstrained one. The contact angle, the cap on the work of adhesion and any interface energy therefore mix the two, and may be biased where the strain changes the film's area by over 5%, as it does in this cell. The size of that bias wasn't calculated.", "warnings": ["A barrier below about 1 eV may be no barrier at all, since r²SCAN's Fermi level stops near its own conduction edge, which lies up to 0.8 eV below HSE06's."], "caution": "Some of these results are doubtful; see the notes after them.", "work_of_adhesion_J_per_m2": 1.19, "work_to_part_J_per_m2": 1.19, "work_to_part_before_sides_relax_J_per_m2": 1.96, "work_to_part_by_PET_MAD_J_per_m2": 0.63, "given_back_as_sides_relax_J_per_m2": {"film": 0.12, "ceramic": 0.65}, "contact_angle_degrees": 112, "metal_surface_energy_J_per_m2": 1.89, "ceramic_surface_energy_mean_of_both_faces_J_per_m2": 1.44, "first_layer_above_highest_ceramic_atom_angstrom": 1.91, "first_layer_to_nearest_ceramic_atom": {"Pd–O": {"least_angstrom": 2.15, "mean_angstrom": 2.65, "film_atoms": 12, "film_atoms_near_the_least": 4, "near_means_within_angstrom": 0.35}, "Pd–Ge": {"least_angstrom": 2.51, "mean_angstrom": 3.29, "film_atoms": 12, "film_atoms_near_the_least": 2, "near_means_within_angstrom": 0.35}}, "in_the_top_angstrom_of_a_cell_of_the_bare_face": "1 O", "area_angstrom2": 71.4, "film_principal_strains": [-0.0354, -0.06], "angle_as_laid_between_film_shortest_in_plane_bond_and_face_shortest_repeat_degrees": 23.4, "k_mesh": [4, 3, 1], "electron_barrier_with_HSE06_edges_eV": 0.91, "ceramic_HSE06_gap_on_its_mesh_eV": 3.82, "barrier_range_over_the_middle_atoms_eV": 1.96, "barrier_definition": "The bulk's HSE06 conduction edge, lined up on the electrostatic potential at the slab's middle atoms, less the slab's r²SCAN+rVV10 Fermi level. The range is the span of those atoms' line-ups. That span is between single sites of a thin, relaxed slab, and isn't the mean's error. In 173 test designs the innermost atoms alone moved the mean by at most about 0.25 eV.", "bulk_HSE06_and_r2SCAN_edges_seconds_on_16_CPUs": 10, "structure_relaxed_by_PET_MAD": {"cell_angstrom": [[-6.219, 2.869, 0.0], [-6.219, -8.606, 0.0], [0.0, 0.0, 28.594]], "elements": ["O", "O", "O", "O", "Ge", "Ge", "Ge", "Ge", "O", "O", "O", "O", "O", "O", "O", "O", "Ge", "Ge", "Ge", "Ge", "O", "O", "O", "O", "O", "O", "O", "O", "Ge", "Ge", "Ge", "Ge", "O", "O", "O", "O", "O", "O", "O", "O", "Ge", "Ge", "Ge", "Ge", "O", "O", "O", "O", "O", "O", "O", "O", "Ge", "Ge", "Ge", "Ge", "O", "O", "O", "O", "O", "O", "O", "O", "Ge", "Ge", "Ge", "Ge", "O", "O", "O", "O", "Pd", "Pd", "Pd", "Pd", "Pd", "Pd", "Pd", "Pd", "Pd", "Pd", "Pd", "Pd", "Pd", "Pd", "Pd", "Pd", "Pd", "Pd", "Pd", "Pd", "Pd", "Pd", "Pd", "Pd", "Pd", "Pd", "Pd", "Pd", "Pd", "Pd", "Pd", "Pd", "Pd", "Pd", "Pd", "Pd", "Pd", "Pd", "Pd", "Pd", "Pd", "Pd", "Pd", "Pd", "Pd", "Pd", "Pd", "Pd"], "positions_angstrom": [[-9.328, -5.738, 5.5], [-9.328, -2.87, 5.5], [-3.109, -0.001, 5.5], [-3.109, -2.87, 5.5], [-9.328, -4.304, 6.576], [-9.328, -1.435, 6.576], [-3.109, 1.434, 6.576], [-3.109, -1.435, 6.576], [-11.286, -4.303, 6.584], [-5.066, -4.303, 6.584], [-5.066, 1.434, 6.584], [-5.066, -1.435, 6.584], [-7.372, -4.303, 6.583], [-7.372, -1.435, 6.583], [-7.372, -7.172, 6.583], [-1.152, -1.435, 6.583], [-6.219, -5.738, 6.834], [-6.219, -2.869, 6.834], [-6.219, 2.868, 6.834], [-6.219, -0.0, 6.834], [-9.329, -5.738, 7.942], [-9.329, -2.869, 7.942], [-3.11, -0.0, 7.942], [-3.11, -2.869, 7.942], [-6.219, -5.737, 8.642], [-6.219, -2.869, 8.642], [-6.219, 2.868, 8.642], [-6.219, -0.0, 8.642], [-6.219, -4.303, 9.844], [-6.219, -1.434, 9.844], [-6.219, -7.172, 9.844], [-6.219, 1.434, 9.844], [-8.12, -4.303, 9.844], [-8.12, -1.434, 9.844], [-8.12, -7.172, 9.844], [-1.901, -1.434, 9.844], [-10.537, -4.303, 9.844], [-4.318, -4.303, 9.844], [-4.318, 1.434, 9.844], [-4.318, -1.434, 9.844], [-9.329, -5.737, 9.844], [-9.329, -2.869, 9.844], [-3.11, -0.0, 9.844], [-3.11, -2.869, 9.844], [-6.214, -5.73, 11.104], [-6.219, -2.868, 11.037], [-6.22, 2.869, 11.018], [-6.223, -0.007, 11.104], [-9.302, -5.735, 11.748], [-9.315, -2.862, 11.761], [-3.131, -0.001, 11.749], [-3.119, -2.872, 11.76], [-9.308, -4.307, 12.99], [-9.327, -1.431, 13.022], [-3.105, 1.435, 12.974], [-3.126, -1.429, 12.992], [-11.226, -4.362, 12.996], [-5.023, -4.252, 13.086], [-5.031, 1.481, 13.012], [-5.048, -1.464, 13.094], [-7.386, -4.269, 13.096], [-7.411, -1.479, 13.094], [-7.398, -7.214, 13.025], [-1.205, -1.373, 12.997], [-6.191, -5.753, 13.177], [-6.218, -2.867, 12.831], [-6.216, 2.87, 12.815], [-6.238, 0.019, 13.166], [-9.275, -5.761, 14.158], [-9.378, -2.899, 14.17], [-3.153, 0.025, 14.159], [-3.06, -2.834, 14.172], [-11.142, -5.804, 16.023], [-14.736, -3.158, 16.163], [-12.19, -3.371, 15.669], [-12.634, -8.034, 15.651], [-16.305, -5.361, 16.162], [-13.683, -5.585, 16.05], [-14.184, -10.13, 16.234], [-17.838, -7.51, 16.143], [-15.202, -7.782, 16.22], [-15.823, -12.238, 16.221], [-19.403, -9.624, 16.133], [-16.842, -9.886, 16.25], [-12.355, -4.922, 18.366], [-9.778, -5.163, 18.492], [-13.398, -2.551, 18.434], [-13.888, -7.073, 18.436], [-11.317, -7.319, 18.379], [-14.94, -4.686, 18.503], [-15.461, -9.233, 18.571], [-12.858, -9.446, 18.472], [-16.486, -6.836, 18.524], [-17.049, -11.389, 18.509], [-14.431, -11.626, 18.541], [-18.068, -8.983, 18.524], [-13.588, -4.025, 20.847], [-10.996, -4.264, 20.847], [-8.405, -4.503, 20.847], [-15.142, -6.176, 20.847], [-12.551, -6.416, 20.847], [-9.96, -6.654, 20.847], [-16.697, -8.328, 20.847], [-14.106, -8.567, 20.847], [-11.514, -8.806, 20.847], [-18.252, -10.479, 20.847], [-15.661, -10.718, 20.847], [-13.069, -10.958, 20.847], [-11.169, -5.778, 23.094], [-14.797, -3.148, 23.094], [-12.206, -3.388, 23.094], [-12.724, -7.929, 23.094], [-16.352, -5.3, 23.094], [-13.76, -5.539, 23.094], [-14.279, -10.081, 23.094], [-17.906, -7.451, 23.094], [-15.315, -7.69, 23.094], [-15.833, -12.232, 23.094], [-19.461, -9.603, 23.094], [-16.87, -9.842, 23.094]]}, "structure_relaxed_by_DFT": {"cell_angstrom": [[-6.219, 2.869, 0.0], [-6.219, -8.606, 0.0], [0.0, 0.0, 28.594]], "elements": ["O", "O", "O", "O", "Ge", "Ge", "Ge", "Ge", "O", "O", "O", "O", "O", "O", "O", "O", "Ge", "Ge", "Ge", "Ge", "O", "O", "O", "O", "O", "O", "O", "O", "Ge", "Ge", "Ge", "Ge", "O", "O", "O", "O", "O", "O", "O", "O", "Ge", "Ge", "Ge", "Ge", "O", "O", "O", "O", "O", "O", "O", "O", "Ge", "Ge", "Ge", "Ge", "O", "O", "O", "O", "O", "O", "O", "O", "Ge", "Ge", "Ge", "Ge", "O", "O", "O", "O", "Pd", "Pd", "Pd", "Pd", "Pd", "Pd", "Pd", "Pd", "Pd", "Pd", "Pd", "Pd", "Pd", "Pd", "Pd", "Pd", "Pd", "Pd", "Pd", "Pd", "Pd", "Pd", "Pd", "Pd", "Pd", "Pd", "Pd", "Pd", "Pd", "Pd", "Pd", "Pd", "Pd", "Pd", "Pd", "Pd", "Pd", "Pd", "Pd", "Pd", "Pd", "Pd", "Pd", "Pd", "Pd", "Pd", "Pd", "Pd"], "positions_angstrom": [[-9.328, -5.738, 5.5], [-9.328, -2.87, 5.5], [-3.109, -0.001, 5.5], [-3.109, -2.87, 5.5], [-9.328, -4.304, 6.576], [-9.328, -1.435, 6.576], [-3.109, 1.434, 6.576], [-3.109, -1.435, 6.576], [-11.286, -4.303, 6.584], [-5.066, -4.303, 6.584], [-5.066, 1.434, 6.584], [-5.066, -1.435, 6.584], [-7.372, -4.303, 6.583], [-7.372, -1.435, 6.583], [-7.372, -7.172, 6.583], [-1.152, -1.435, 6.583], [-6.219, -5.738, 6.834], [-6.219, -2.869, 6.834], [-6.219, 2.868, 6.834], [-6.219, -0.0, 6.834], [-9.329, -5.738, 7.942], [-9.329, -2.869, 7.942], [-3.11, -0.0, 7.942], [-3.11, -2.869, 7.942], [-6.219, -5.737, 8.642], [-6.219, -2.869, 8.642], [-6.219, 2.868, 8.642], [-6.219, -0.0, 8.642], [-6.219, -4.303, 9.844], [-6.219, -1.434, 9.844], [-6.219, -7.172, 9.844], [-6.219, 1.434, 9.844], [-8.12, -4.303, 9.844], [-8.12, -1.434, 9.844], [-8.12, -7.172, 9.844], [-1.901, -1.434, 9.844], [-10.537, -4.303, 9.844], [-4.318, -4.303, 9.844], [-4.318, 1.434, 9.844], [-4.318, -1.434, 9.844], [-9.329, -5.737, 9.844], [-9.329, -2.869, 9.844], [-3.11, 0.0, 9.844], [-3.11, -2.869, 9.844], [-6.215, -5.732, 11.083], [-6.22, -2.868, 11.028], [-6.22, 2.869, 11.008], [-6.222, -0.005, 11.085], [-9.3, -5.736, 11.734], [-9.317, -2.864, 11.742], [-3.131, -0.001, 11.734], [-3.115, -2.872, 11.741], [-9.31, -4.306, 12.976], [-9.326, -1.433, 13.002], [-3.105, 1.435, 12.964], [-3.123, -1.43, 12.976], [-11.225, -4.36, 12.975], [-5.019, -4.256, 13.057], [-5.027, 1.479, 12.994], [-5.044, -1.464, 13.061], [-7.39, -4.273, 13.064], [-7.413, -1.476, 13.063], [-7.404, -7.213, 13.003], [-1.207, -1.377, 12.98], [-6.193, -5.752, 13.178], [-6.218, -2.868, 12.827], [-6.217, 2.87, 12.806], [-6.235, 0.017, 13.165], [-9.289, -5.757, 14.144], [-9.369, -2.894, 14.147], [-3.146, 0.019, 14.139], [-3.069, -2.842, 14.148], [-11.119, -5.822, 16.006], [-14.721, -3.18, 16.147], [-12.176, -3.384, 15.624], [-12.62, -8.049, 15.615], [-16.286, -5.379, 16.141], [-13.67, -5.605, 16.042], [-14.18, -10.142, 16.204], [-17.824, -7.523, 16.125], [-15.188, -7.794, 16.194], [-15.812, -12.255, 16.206], [-19.397, -9.638, 16.122], [-16.826, -9.899, 16.214], [-12.351, -4.916, 18.32], [-9.779, -5.17, 18.466], [-13.398, -2.546, 18.421], [-13.89, -7.076, 18.416], [-11.318, -7.319, 18.352], [-14.936, -4.695, 18.473], [-15.466, -9.237, 18.533], [-12.861, -9.446, 18.44], [-16.492, -6.842, 18.493], [-17.051, -11.385, 18.482], [-14.436, -11.625, 18.514], [-18.071, -8.98, 18.49], [-13.602, -4.027, 20.811], [-11.011, -4.266, 20.811], [-8.419, -4.505, 20.811], [-15.157, -6.178, 20.811], [-12.565, -6.417, 20.811], [-9.974, -6.656, 20.811], [-16.712, -8.33, 20.811], [-14.12, -8.568, 20.811], [-11.529, -8.808, 20.811], [-18.266, -10.481, 20.811], [-15.675, -10.72, 20.811], [-13.084, -10.959, 20.811], [-11.183, -5.78, 23.058], [-14.811, -3.15, 23.058], [-12.22, -3.389, 23.058], [-12.738, -7.931, 23.058], [-16.366, -5.302, 23.058], [-13.775, -5.54, 23.058], [-14.293, -10.082, 23.058], [-17.921, -7.453, 23.058], [-15.33, -7.692, 23.058], [-15.848, -12.234, 23.058], [-19.476, -9.604, 23.058], [-16.884, -9.844, 23.058]]}, "notes_on_the_results": {"warnings": ["The film lies on a thinner slab than the surface energy is for, and wasn't tried on a thicker one."]}, "run_times": ["search of a film's placings with PET-MAD (120 atoms): 127 s on 16 vCPUs (AMD EPYC).", "r²SCAN+rVV10 relaxation of a slab, 5 runs (48 to 120 atoms): 50 to 398 s each on 16 vCPUs (AMD EPYC, Intel Xeon).", "r²SCAN+rVV10 levels of a slab (120 atoms): 104 s on 16 vCPUs (AMD EPYC)."]}